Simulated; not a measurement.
{"formula": "NaLuP2S6", "space_group": "P-1", "property": "lattice thermal conductivity", "of": {"temperature_K": 600}, "method": {"name": "the phonons' Boltzmann equation with three-phonon, four-phonon and isotope scattering, and wave-like tunnelling between branches, on forces from r²SCAN", "program": "The DFT code, phono3py 4.13 and FourPhonon 1.3, with our own scripts for the force constants", "known_error": "In our tests near 300 K, some in PBEsol, crystals that were too anharmonic for this method or had imaginary modes came out at 0.3 to 4 times the measured value."}, "notes": ["An element's sites are numbered in the order in which the structure lists them.", "Wavevectors q are in the reciprocal axes of the conventional cell.", "The remaining notes are on the crystal's structure and ground state.", "The gap in r²SCAN is typically 20 to 30% too narrow, by our tests."], "caution": "Some of these results are doubtful; see the notes after them.", "values": {"conductivity_W_per_m_K": null}, "structure": {"cell": {"a": 6.841, "b": 7.044, "c": 9.27, "alpha": 86.76, "beta": 87.65, "gamma": 88.15}, "sites": [["Na", "2i", 0.0305, 0.1067, 0.2282], ["Lu", "2i", 0.4643, 0.6164, 0.2386], ["P", "2i", 0.1536, 0.5358, 0.5217], ["P", "2i", 0.4335, 0.8924, 0.9354], ["S", "2i", 0.1635, 0.526, 0.7405], ["S", "2i", 0.1996, 0.7968, 0.0564], ["S", "2i", 0.2049, 0.7918, 0.4233], ["S", "2i", 0.33, 0.3339, 0.4325], ["S", "2i", 0.355, 0.3197, 0.0582], ["S", "2i", 0.3758, 0.0248, 0.7438]], "relaxed_in": "r²SCAN", "starting_structure": "a measured one from the Crystallography Open Database"}, "ground_state": {"method": "r²SCAN", "program": "dft", "energy_above_hull_meV_per_atom": 0, "magnetic_order": "none"}, "notes_on_the_results": {"notes": ["The conductivity isn't settled, since at 600 K the calculated widths of its phonons are on average 11.8% of their frequencies, and we trust this perturbation theory only up to 8%. Without four-phonon scattering, whose calculated rates are unsure once they are so high, the mean width would be 7.1%. The fitted force constants give no imaginary phonon.", "The solution itself came to 0.45 W/(m K), as a mean over directions. That and the figures below may be far off, and count as no values. In our tests, crystals that were too anharmonic mostly came out at 0.4 to 0.9 times their measured conductivities, but CuI at 4 times. The force constants were fitted to the forces in 142 randomly displaced supercells, with Born charges found by perturbation theory with r²SCAN.", "By direction, the solution came to 0.44 W/(m K) along a, 0.47 along b and 0.43 along c, and its principal values are 0.38, 0.46 and 0.51. The lowest lies 38° from c.", "The heat capacity is 1.78 MJ/(m³ K). In displacements as large as classical thermal motion's, the cubic forces are 23% of the harmonic ones. The strongest bonds set that figure, which says little of a loosely held atom. Over all the modes, most of which carry little heat, the phonons' widths are on average 11.8% of their frequencies, and would be 7.1% without four-phonon scattering. Four-phonon collisions make 30% of the scattering of those that carry the heat.", "Half of the heat is carried by phonons below 30 cm⁻¹, and nine tenths below 149, in a spectrum that reaches 638 and whose widest gap runs from 459 to 540. Half is carried by free paths of over 4.7 nm, in modes that hold 0.42% of the heat capacity. Half is carried by phonons that are faster than 2.0 km/s, and half by those that live longer than 2.4 ps. These medians follow whichever modes still carry the heat, so more scattering can raise them.", "By frequency, in steps of 50 cm⁻¹ from zero, the shares of the heat are 74, 12, 4, 2, 1 and 2%, with 4% above 300. By branch, counted from the lowest at each wavevector, the first 6 carry 21, 32, 21, 4, 3 and 1%, and the other 54 together 18%.", "These are the 8 modes with the largest shares of the heat on this mesh of 315 wavevectors, each with its number of equivalent wavevectors, its frequency, speed and lifetime, and their joint share: branch 3 at q = (0, 1/7, 0), ×2, 27 cm⁻¹, 3.9 km/s, 6.1 ps, 5.3%; branch 2 at q = (0, 1/7, 0), ×2, 18 cm⁻¹, 2.5 km/s, 9.7 ps, 3.6%; branch 2 at q = (0, 0, 1/5), ×2, 18 cm⁻¹, 2.5 km/s, 7.7 ps, 3.1%; branch 3 at q = (1/9, 0, 0), ×2, 21 cm⁻¹, 3.6 km/s, 5.5 ps, 3.0%; branch 1 at q = (1/9, 0, 0), ×2, 10 cm⁻¹, 2.0 km/s, 16 ps, 2.5%; branch 1 at q = (0, 1/7, 0), ×2, 14 cm⁻¹, 2.0 km/s, 10 ps, 2.5%; branch 1 at q = (0, 0, 1/5), ×2, 14 cm⁻¹, 2.4 km/s, 6.4 ps, 2.3%; branch 2 at q = (1/9, 0, 0), ×2, 12 cm⁻¹, 2.4 km/s, 8.2 ps, 2.0%. The modes nearest Γ also stand for the longer waves that the mesh misses, so their shares, and those of the lowest frequencies, depend on the mesh. The four-phonon rates are sampled at random, so the lifetime and share of a mode that is scattered mostly that way can be far off.", "It would be 25% higher without four-phonon scattering, the same with one isotope of each element, and the same by relaxation times, which treat every collision as resisting the flow. Tunnelling between modes gives 55% of it, or 0.25 W/(m K), which is left out of the shares of the heat above. Our own correction for the longest sound waves, which phono3py's mesh samples poorly, gives 8% of the conductivity. In grains of 100 nm, whose walls scatter every phonon, it is 0.43 W/(m K), or 96% as much. That includes 0.25 W/(m K) of tunnelling, which was calculated again with the walls' scattering added to the modes' widths. Of the heat in those grains, tunnelling aside, half is carried below 32 cm⁻¹ and nine tenths below 161, and the lowest three branches carry 72%. With tunnelling, the conductivity within such a grain is 0.43 W/(m K) along a, 0.44 along b and 0.41 along c. Tunnelling isn't calculated again for the mean values without four-phonon scattering and with one isotope of each element, but is held at 0.25 W/(m K).", "By the fitted force constants, the lowest optical mode at Γ is 45 cm⁻¹, with 69% of its kinetic energy on Lu and 27% on S (11% on S4); and the lowest mode of the waves that double the cell, at q = (0, 0, 1/2), is 23 cm⁻¹, with 62% of its kinetic energy on Lu and 30% on S. Under 40 cm⁻¹ the fit can be off by tens of cm⁻¹, and can hide a weak instability. A mode can be low because its atoms are heavy, so these shares needn't show which atom is held most loosely.", "At 600 K its phonons are strongly damped. Heat then also shifts their frequencies, which is left out, and can change the value by a third or more.", "A separate calculation of its harmonic spectrum, by frozen waves, found no imaginary mode at its own wavevectors."]}, "run_times": {"this_property": ["Drawing of randomly displaced supercells: 4 s on 4 vCPUs (AMD EPYC).", "r²SCAN single point, 146 runs: from 6 s (60 atoms, 6 k-points) to 65 s (100 atoms, 2×2×2 k-mesh) on 16 vCPUs, summing to 57 min.", "r²SCAN DFPT permittivity and Born charges with their ground state (20 atoms, 36 k-points, further k-points of its own for the field's response): 39 s on 16 vCPUs (Intel Xeon).", "phono3py and FourPhonon, phonon Boltzmann transport with three-phonon scattering and randomly sampled four-phonon processes, after a fit of force constants to given forces (20 atoms, 315 three-phonon q-points): 12 min on 16 vCPUs (AMD EPYC).", "Together these used 19 vCPU-hours."]}}